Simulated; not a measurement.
{"formula": "BiInSe3", "space_group": "R3m", "property": "point defect", "of": {"defect": "Fe on In's site"}, "method": {"name": "r²SCAN+rVV10 supercell at one k-point, searched from several starting structures in PBEsol, corrected for its size, and set against HSE06's band edges", "program": "VASP 6.6.1, with our DFT code for the band edges and the permittivity, and pydefect 0.10.1 for the correction", "known_error": "Twenty-nine levels of Ti to Cu, nearly all in tetrahedral semiconductors, were 0.2 eV from measured ones on average, but both in gaps of over 3.5 eV were 0.8 too high; formation energies were 0.5 eV off for Schottky and Frenkel pairs, nearly all in halides, and a like calculation of neutral oxygen vacancies was 0.8 eV off."}, "notes": ["Charges from +3 to −3 were calculated, in a supercell of 50 atoms whose images lie 10.7 Å apart. There, at one mean-value k-point, away from Γ, VASP relaxed 32 defect structures with PBEsol, and then, with r²SCAN+rVV10, the best at each charge that the defect held. A relaxation stops, often at its first step in the second functional, once it is predicted to gain under 4 meV more in the first or 8 meV in the second, and that gain is counted. One that runs out of steps may have up to 50 meV left. The size correction (after Kumagai and Oba) uses a static permittivity of 13 to 53 by axis.", "Where Fe has a partly filled d or f shell, its levels are less sure, since r²SCAN misplaces such a shell.", "Only the nearest neighbours are listed, so longer bonds may be left out.", "The remaining notes are on the crystal's structure and ground state.", "The ground state's two gaps alone don't show whether spin–orbit coupling has inverted the bands.", "Without spin–orbit coupling, the gap in r²SCAN+rVV10 of a compound of Pb, Bi or Po can be far wider than the real one, as it is in PbTe and Bi₂Te₃.", "With spin–orbit coupling a gap in r²SCAN+rVV10 is usually too narrow, unless the bands are inverted, so it needn't be nearer the real one than the gap without."], "caution": "Some of these results are doubtful; see the notes after them.", "values": {"host_band_gap_eV": 1.22, "stable_charges": [0, -1], "transition_levels": [{"charges": "0/-1", "above_valence_band_eV": 0.64, "below_conduction_band_eV": 0.58}], "formation_energy_with_fermi_level_at_valence_band_top_eV": {"+1": 0.76, "0": 0.67, "-1": 1.3, "-2": 2.72}, "formation_energy_with_fermi_level_in_mid_gap_eV": 0.67, "growth_for_these_energies": {"favours_the_defect": "most", "chemical_potentials_from_elements_at_0_K_eV": {"Fe": -0.67, "In": -1.42}, "in_equilibrium_with": ["solid Bi₂Se₃ from the Materials Project", "solid Fe₄Se₅ from our own calculations", "solid FeSe₂ from the Materials Project"]}, "unpaired_electrons": {"0": 5, "-1": 4}, "capture_of_a_carrier": {"charge_before": -1, "captures": "hole", "zero_phonon_line_eV": 0.64, "relaxation_energy_eV": 0.16, "mean_phonon_energy_meV": null, "huang_rhys_factor": null, "classical_barrier_to_nonradiative_capture_eV": null, "emission_peak_if_radiative_eV": 0.48, "emission_width_at_300_K_eV": 0.21}}, "structure": {"cell": {"a": 4.046, "c": 28.743}, "sites": [["Bi", "3a", 0, 0, 0], ["In", "3a", 0, 0, 0.2021], ["Se", "3a", 0, 0, 0.3886], ["Se", "3a", 0, 0, 0.5968], ["Se", "3a", 0, 0, 0.8232]], "relaxed_in": "r²SCAN+rVV10", "starting_structure": "a calculated one from the Materials Project"}, "ground_state": {"method": "r²SCAN+rVV10", "program": "our DFT code", "energy_above_hull_meV_per_atom": 4, "magnetic_order": "none"}, "notes_on_the_results": {"notes": ["Aligned by the mean electrostatic potential, HSE06's valence-band top lies 0.16 eV below r²SCAN+rVV10's, and its conduction-band bottom 0.03 eV above r²SCAN+rVV10's, whose gap is 1.03 eV with the supercell's settings. These values leave out spin–orbit coupling, which narrows the ground state's gap by 0.51 eV. Unless it is said below, a deep level stays put while those edges move, so its depth changes by that edge's shift.", "No positive state was found to be stable in the gap (though the crossing (+1/0) lies only 0.09 eV inside the valence band).", "At a charge of −1, with four unpaired electrons and 91% of the atoms' spin on one Fe, it has 6 Se at 2.53 to 3.00 Å, where In had 6 Se at 2.68 to 2.93 Å. At a charge of 0, with five unpaired electrons and 83% of the atoms' spin on one Fe, it has 6 Se at 2.45 to 3.08 Å, where In had 6 Se at 2.68 to 2.93 Å.", "These energies put the crystal 4 meV per atom above its competing phases of other formulas, which is within the functional's error, so it is taken as level with them, which narrows the chemical potentials' range or fixes them.", "At a charge of −1 the defect can capture a hole from the valence-band top, which frees 0.64 eV. The atoms then move, by 2.4 amu^½ Å in mass-weighted distance, and give 0.16 eV to phonons, so the emission peaks at 0.48 eV. Of that relaxation, 0.09 eV is the correction for the cell's size, mostly for the ions' polarisation beyond it. The motion and its forces are only those within the cell. They relax too little within the cell for the phonons' energy to be told from noise, but by a classical estimate the band is 0.21 eV wide at half its height at 300 K. As it came, that energy is 19 meV, for a Huang–Rhys factor of 8.5, which is only for information. The two states' parabolas cross 0.35 eV up, which is the classical barrier to capture without light. Any error in HSE06's gap passes into these energies. This isn't the light of a transition within Fe's own d or f shells, which wasn't calculated. With so little relaxation the barrier can't be told from noise either. In our tests in GaN, this method's emission peaks were 0.15 to 0.9 eV too low."]}, "run_times": {"this_property": ["Our DFT code, r²SCAN single point, 2 runs (5 atoms): 8 s (100 k-points) and 16 s (392 k-points) on 4 vCPUs (AMD EPYC).", "Our DFT code, r²SCAN single point with band energies, 3 runs (5 atoms): from 7 s (144 k-points, bands at 4 k-points) to 13 s (100 k-points, bands at 33 k-points) on 4 vCPUs (AMD EPYC), summing to 32 s.", "Our DFT code, HSE06 single point with band energies (5 atoms, 121 k-points, bands at 7 k-points): 2.3 min on 16 vCPUs (AMD EPYC).", "Our DFT code, r²SCAN DFPT Γ-point phonons, permittivity and Born charges with their ground state (5 atoms, 200 k-points, further k-points of its own for the field's response): 36 s on 16 vCPUs (AMD EPYC).", "pydefect, finite-size charge corrections, 38 runs: 1 to 4 s each on 4 vCPUs (AMD EPYC), summing to 89 s.", "Its runs, timed or not, include those on the perfect crystal, and any on an element, but not those behind its hull of competing phases."]}}